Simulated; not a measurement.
{"formula": "PdZrF6", "space_group": "P-31c", "property": "altermagnetism and spin splitting", "method": {"name": "r²SCAN", "program": "dft", "known_error": "Its classing of a given order agreed with a second analysis for all 137 antiferromagnets in our tests, so it is as sure as the calculated order and structure."}, "notes": ["The remaining notes are on the crystal's structure and ground state.", "r²SCAN can choose the wrong magnetic order, or give one to a crystal that really has none."], "caution": "The crystal's structure or ground state is in some doubt; see the notes after the results.", "structure": {"cell": {"a": 5.169, "c": 10.053}, "sites": [["Pd", "2c", "1/3", "2/3", 0.25], ["Zr", "2b", 0, 0, 0], ["F", "12i", 0.0135, 0.3226, 0.1181]], "relaxed_in": "r²SCAN", "starting_structure": "a calculated one from the Alexandria database"}, "values": {"is_altermagnet": false, "largest_spin_moment_within_a_sphere_μB": 1.46}, "ground_state": {"method": "r²SCAN", "program": "dft", "energy_above_hull_meV_per_atom": 47, "magnetic_order": "antiferromagnetic"}, "notes_on_the_results": {"notes": ["In the calculated order, spins are opposed in 2/3 of the Pd–Pd pairs at 5.17 Å and in 1/3 at 5.85 Å. The real crystal's pattern can be another.", "It isn't an altermagnet, since a translation takes one spin's atoms to the other's, which makes the two spins' bands the same at every k-point. None of the orders that were searched is one.", "The remaining notes are on the crystal's structure and ground state.", "Another structure of this formula, one from the Materials Project in space group R-3, lies 7 meV per atom below the crystal.", "Without a U, the gap in r²SCAN of a compound with moments on an open d shell can be several times too narrow."]}}